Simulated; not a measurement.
{"formula": "Mg2VO3", "space_group": "P-3m1", "property": "surface energy and band edges", "of": {"face": "(1 0 -1 2)", "termination": "Mg2VO3, with Mg2VO3 at 2.12 Å beneath it as cut"}, "method": {"name": "r²SCAN+U (U = 1 eV on V) on a slab", "program": "dft", "known_error": "Magnets with a gap are untested, and on ten faces of other crystals ionisation energies were on average 0.8 eV too low in r²SCAN and 0.4 eV off in HSE06, and up to 1.7 and 1.1 too low. No slab in those tests had a U."}, "notes": ["The slab was started in the crystal's magnetic order, and no other was tried at the face.", "The band edges are the crystal's own, and leave out the face's states in the gap.", "The moments are sizes, for each element's outermost atoms, however deep those lie. Each is within a sphere whose radius is about 0.4 of its atom's shortest bond, so a change in that bond at the face changes the value by that alone.", "The cut breaks 14.8 Mg–O (2.10 to 2.11 Å) and 7.4 V–O (2.16 Å) bonds per nm², for the two new faces together.", "With a U, the d or f electrons at a face may have several states, and no other was sought.", "The slab is bare and stoichiometric. A learned potential (PET-OMat) chose its cut and starting positions, from which r²SCAN+U relaxed it, with its middle held. A reconstruction may have been missed.", "The remaining notes are on the crystal's structure and ground state.", "In our tests on oxides, the gap in r²SCAN with a U missed measured ones by 0.5 eV on average, and was about as often too wide as too narrow.", "r²SCAN+U can choose the wrong magnetic order, or give one to a crystal that really has none."], "caution": "Some of these results are doubtful; see the notes after them.", "values": {"surface_energy_J_per_m2": 1.19, "ionisation_energy_eV": 2.2, "electron_affinity_eV": -0.25, "gap_at_face_eV": 1.01, "empty_surface_states_below_conduction_bottom_eV": 1.44, "tensile_surface_stress_averaged_over_directions_N_per_m": 3.1, "outer_atoms_move_out_from_slab_middle_A": {"O": 0.01, "Mg": -0.04, "V": 0.0}, "moment_within_spheres_of_topmost_atoms_μB": {"V": 2.2}, "their_moment_within_spheres_in_the_crystal_μB": {"V": 2.18}}, "structure": {"cell": {"a": 2.983, "c": 7.427}, "sites": [["Mg", "2d", "1/3", "2/3", 0.3367], ["V", "1a", 0, 0, 0], ["O", "1b", 0, 0, 0.5], ["O", "2d", "1/3", "2/3", 0.8229]], "relaxed_in": "r²SCAN+U (U = 1 eV on V)", "starting_structure": "a calculated one from the Open Quantum Materials Database", "slab": {"atoms": 120, "thickness_A": 21.2, "surface_cell": {"a": 5.95, "b": 9.54, "gamma": 71.8}}}, "ground_state": {"method": "r²SCAN+U", "program": "dft", "energy_above_hull_meV_per_atom": 0, "magnetic_order": "antiferromagnetic"}, "notes_on_the_results": {"notes": ["The lowest of the face's empty states lies only 1.20 eV under the vacuum level, and so may reach well outside the face.", "A calculation of the band edges in HSE06 failed.", "The remaining notes are on the crystal's structure and ground state.", "The lowest calculated mixture of competing phases rests on the fitted energy of V, with which that metal's compounds are usually off by 0.1 eV for each of its atoms, and seldom by over 0.3. Alloys and other metal-rich compounds of V are left out in r²SCAN+U, and one of them might lower the mixture.", "A non-collinear magnetic order, of which none was calculated, is likely to be lower.", "In its magnetic order, a distortion strains the crystal by up to 0.3% and shifts atoms by up to 0.05 Å, which is averaged out in the structure that is given."]}, "run_times": {"this_property": ["The learned potential PET-OMat, first guess at the structure, which DFT may not use (24 atoms): 11 s on 4 vCPUs (Intel Xeon).", "The learned potential PET-OMat, screening and relaxations of candidate slabs, 5 runs: from 9 s (at most 96 atoms) to 4.0 min (at most 200 atoms, 5 faces) on 16 vCPUs (AMD EPYC), summing to 8.6 min.", "r²SCAN+U relaxation in a fixed cell, 6 runs (spin-polarised, cell with vacuum): from 39 s (72 atoms, 6 k-points, 6 steps) to 12 min (192 atoms, 8 k-points, 6 steps) on 16 vCPUs (AMD EPYC), summing to 26 min.", "r²SCAN+U single point, 12 runs (spin-polarised): from 12 s (24 atoms, 72 k-points) to 7.7 min (192 atoms, 10 k-points, cell with vacuum) on 16 vCPUs (AMD EPYC), summing to 22 min.", "r²SCAN+U single point with band energies, 3 runs (spin-polarised, cell with vacuum): from 3.2 min (72 atoms, 20 k-points, bands at 29 k-points) to 14 min (192 atoms, 10 k-points, bands at 22 k-points) on 16 vCPUs (AMD EPYC), summing to 22 min.", "r²SCAN+U single point with band energies (24 atoms, 36 k-points, bands at 1 k-point, spin-polarised): 15 s on 4 vCPUs (AMD EPYC).", "HSE06 single point with band energies (24 atoms, 36 k-points, bands at 2 k-points, spin-polarised): 50 s on 16 vCPUs (AMD EPYC).", "HSE06 single point, unfinished (72 atoms, 6 k-points, spin-polarised, cell with vacuum): 7.5 h on 16 vCPUs (AMD EPYC).", "HSE06 single point (120 atoms, 6 k-points, spin-polarised, cell with vacuum): 3.6 h on 32 vCPUs (AMD EPYC).", "HSE06 single point (48 atoms, 6 k-points, spin-polarised, cell with vacuum): 39 min on 16 vCPUs (AMD EPYC).", "Together these used 267 vCPU-hours.", "These runs were for 3 cuts of its faces together."]}}